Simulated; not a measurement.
{"material": "amorphous Zr₀.₇Si₀.₃O₁.₄₅N₀.₃₆ on GaN", "family": "amorphous insulators on GaN and silicon carbide", "design": {"channel": "GaN", "host": "Zr", "guest": "Si", "share": 0.3, "nitrogen": 0.2}, "what": "one periodic stack of amorphous Zr₀.₇Si₀.₃O₁.₄₅N₀.₃₆ and GaN(0001), with two interfaces", "formula": "Ga120Zr28H18N136O65Si12", "method": "Quenched from the melt with the learned potential PET-MAD, and partly relaxed in r²SCAN with the channel's inner planes held. The barriers use this stack's line-up, HSE06 edges for the channel, and dielectric-dependent PBE0 edges for the vibrating glass. The channel is two mirrored halves, whose backs are capped with hydrogen and face each other across a gap.", "check_against_measurements": {"summary": "Barriers for holes were compared with 18 photoemission values from three groups, mostly of simple oxides on GaN. A change of insulator within one group's values was 0.63 eV off, against 1.03 eV for predicting no change, but among the metal oxides alone it was hardly better than predicting no change. Barriers for electrons failed the same check (1.6 eV off, no better than no change), and oxynitrides, the interface's own dipole and the other properties are unchecked.", "properties": {"barrier for holes": {"bar": "missed, with an error in a change of 0.63 eV, where 0.5 was allowed and predicting no change gives 1.03", "least_change_taken_as_resolved": "0.65 eV"}}, "failed": {"barrier for electrons": "an error in a change of 1.63 eV, against a bar of 0.50 and 1.60 for predicting no change"}}, "known_limit": "Against 12 measured cases on GaN and SiC, ten of this method's conduction edges were within about 0.8 eV, as often high as low. MgO's was about 3 eV too low, and that of an oxide of Al and Ti 1.5 eV too high. So a change in the barrier for electrons between insulators was no better than predicting none.", "caveats": ["By our own rule, a cell is partly crystallised if its cations' strongest Bragg peak is over half a perfect crystal's. Glassy ones have 0.15 to 0.4 of it, and some lie between.", "The hybrid's gaps of these glasses can miss those of real films by about 2 eV either way. Silica's is 9.9 eV against a measured 8.9 (Afanas'ev and Stesmans, 2000), and MgO's barriers on GaN are 2.3 eV for holes and 0.1 for electrons, against a measured 1.2 and 2.8 (Supardan and colleagues, 2019)."], "against_photoemission": "This very pair wasn't compared. In the check's ZrO₂ on GaN, the insulator's conduction edge over the channel's valence edge is 0.32 eV below one group's measured value, and the barrier for holes is 0.75 eV above one group's measured value. Nitrogen moves the valence edge, and this design may miss by another amount.", "quench_ps": 13.8, "partly_crystallised": false, "strongest_bragg_peak_of_the_cations": 0.284, "barriers_ev": {"electrons": 1.052, "holes": 0.525}, "r2scan_gap_at_one_k_point_ev": 2.168, "largest_force_left_ev_angstrom": 0.083, "structure_from_learned_potential": {"lattice_angstrom": [[9.567, 5.524, 0.0], [-9.567, 5.524, 0.0], [0.0, 0.0, 45.158]], "sites_fractional": [["Ga", 0.001, 0.5039, 0.6204], ["Ga", 0.1635, 0.8371, 0.6221], ["Ga", 0.995, 0.0007, 0.6209], ["Ga", 0.1714, 0.3381, 0.622], ["Ga", 0.3342, 0.6689, 0.6199], ["Ga", 0.3331, 0.1678, 0.6227], ["Ga", 0.4991, 0.4998, 0.621], ["Ga", 0.6618, 0.8367, 0.6225], ["Ga", 0.5104, 0.0127, 0.6207], ["Ga", 0.6713, 0.3386, 0.6217], ["Ga", 0.8349, 0.669, 0.6219], ["Ga", 0.8407, 0.172, 0.6177], ["N", 0.1683, 0.6737, 0.6077], ["N", 0.3352, 0.0017, 0.6088], ["N", 0.1652, 0.1668, 0.6083], ["N", 0.3345, 0.5015, 0.6062], ["N", 0.5006, 0.8409, 0.607], ["N", 0.5006, 0.332, 0.6073], ["N", 0.6662, 0.6706, 0.609], ["N", 0.8289, 0.9971, 0.6064], ["N", 0.6744, 0.1742, 0.6059], ["N", 0.8348, 0.5047, 0.6069], ["N", 0.0004, 0.8371, 0.6066], ["N", 0.0076, 0.3398, 0.6058], ["Ga", 0.1669, 0.6679, 0.5641], ["Ga", 0.3333, 0.0001, 0.5645], ["Ga", 0.1666, 0.1668, 0.5644], ["Ga", 0.3332, 0.4995, 0.5636], ["Ga", 0.5006, 0.8346, 0.5638], ["Ga", 0.5001, 0.3327, 0.5641], ["Ga", 0.6668, 0.6674, 0.5646], ["Ga", 0.8325, 0.9987, 0.5634], ["Ga", 0.6675, 0.1679, 0.5632], ["Ga", 0.8333, 0.5004, 0.5639], ["Ga", 0.0001, 0.8336, 0.5638], ["Ga", 0.0019, 0.3347, 0.5633], ["N", 0.0, 0.5, 0.5496], ["N", 0.1667, 0.8333, 0.5496], ["N", 0.0, 0.0, 0.5496], ["N", 0.1667, 0.3333, 0.5496], ["N", 0.3333, 0.6667, 0.5496], ["N", 0.3333, 0.1667, 0.5496], ["N", 0.5, 0.5, 0.5496], ["N", 0.6667, 0.8333, 0.5496], ["N", 0.5, 0.0, 0.5496], ["N", 0.6667, 0.3333, 0.5496], ["N", 0.8333, 0.6667, 0.5496], ["N", 0.8333, 0.1667, 0.5496], ["Ga", 0.0, 0.5, 0.5063], ["Ga", 0.1667, 0.8333, 0.5063], ["Ga", 0.0, 0.0, 0.5063], ["Ga", 0.1667, 0.3333, 0.5063], ["Ga", 0.3333, 0.6667, 0.5063], ["Ga", 0.3333, 0.1667, 0.5063], ["Ga", 0.5, 0.5, 0.5063], ["Ga", 0.6667, 0.8333, 0.5063], ["Ga", 0.5, 0.0, 0.5063], ["Ga", 0.6667, 0.3333, 0.5063], ["Ga", 0.8333, 0.6667, 0.5063], ["Ga", 0.8333, 0.1667, 0.5063], ["N", 0.1667, 0.6667, 0.4921], ["N", 0.3333, 1.0, 0.4921], ["N", 0.1667, 0.1667, 0.4921], ["N", 0.3333, 0.5, 0.4921], ["N", 0.5, 0.8333, 0.4921], ["N", 0.5, 0.3333, 0.4921], ["N", 0.6667, 0.6667, 0.4921], ["N", 0.8333, 1.0, 0.4921], ["N", 0.6667, 0.1667, 0.4921], ["N", 0.8333, 0.5, 0.4921], ["N", 0.0, 0.8333, 0.4921], ["N", 1.0, 0.3333, 0.4921], ["Ga", 0.1667, 0.6667, 0.4488], ["Ga", 0.3333, 1.0, 0.4488], ["Ga", 0.1667, 0.1667, 0.4488], ["Ga", 0.3333, 0.5, 0.4488], ["Ga", 0.5, 0.8333, 0.4488], ["Ga", 0.5, 0.3333, 0.4488], ["Ga", 0.6667, 0.6667, 0.4488], ["Ga", 0.8333, 1.0, 0.4488], ["Ga", 0.6667, 0.1667, 0.4488], ["Ga", 0.8333, 0.5, 0.4488], ["Ga", 0.0, 0.8333, 0.4488], ["Ga", 1.0, 0.3333, 0.4488], ["N", 0.0, 0.5, 0.4346], ["N", 0.1667, 0.8333, 0.4346], ["N", 0.0, 0.0, 0.4346], ["N", 0.1667, 0.3333, 0.4346], ["N", 0.3333, 0.6667, 0.4346], ["N", 0.3333, 0.1667, 0.4346], ["N", 0.5, 0.5, 0.4346], ["N", 0.6667, 0.8333, 0.4346], ["N", 0.5, 0.0, 0.4346], ["N", 0.6667, 0.3333, 0.4346], ["N", 0.8333, 0.6667, 0.4346], ["N", 0.8333, 0.1667, 0.4346], ["Ga", 0.0, 0.5, 0.3913], ["Ga", 0.1667, 0.8333, 0.3913], ["Ga", 0.0, 0.0, 0.3913], ["Ga", 0.1667, 0.3333, 0.3913], ["Ga", 0.3333, 0.6667, 0.3913], ["Ga", 0.3333, 0.1667, 0.3913], ["Ga", 0.5, 0.5, 0.3913], ["Ga", 0.6667, 0.8333, 0.3913], ["Ga", 0.5, 0.0, 0.3913], ["Ga", 0.6667, 0.3333, 0.3913], ["Ga", 0.8333, 0.6667, 0.3913], ["Ga", 0.8333, 0.1667, 0.3913], ["N", 0.1667, 0.6667, 0.3771], ["N", 0.3333, 1.0, 0.3771], ["N", 0.1667, 0.1667, 0.3771], ["N", 0.3333, 0.5, 0.3771], ["N", 0.5, 0.8333, 0.3771], ["N", 0.5, 0.3333, 0.3771], ["N", 0.6667, 0.6667, 0.3771], ["N", 0.8333, 1.0, 0.3771], ["N", 0.6667, 0.1667, 0.3771], ["N", 0.8333, 0.5, 0.3771], ["N", 0.0, 0.8333, 0.3771], ["N", 1.0, 0.3333, 0.3771], ["H", 0.3333, 1.0, 0.3545], ["H", 0.1667, 0.1667, 0.3545], ["H", 0.3333, 0.5, 0.3545], ["H", 0.5, 0.8333, 0.3545], ["H", 0.6667, 0.6667, 0.3545], ["H", 0.6667, 0.1667, 0.3545], ["H", 0.8333, 0.5, 0.3545], ["H", 0.0, 0.8333, 0.3545], ["H", 1.0, 0.3333, 0.3545], ["Ga", 0.0193, 0.506, 0.997], ["Ga", 0.17, 0.8346, 0.0033], ["Ga", 0.0025, 0.0013, 0.0001], ["Ga", 0.1658, 0.3311, 0.9998], ["Ga", 0.3422, 0.6736, 0.0007], ["Ga", 0.3366, 0.1653, 0.9975], ["Ga", 0.4964, 0.4939, 0.0003], ["Ga", 0.6717, 0.8321, 0.0008], ["Ga", 0.5016, 0.0011, 0.0022], ["Ga", 0.6765, 0.3403, 0.998], ["Ga", 0.8424, 0.6656, 0.0002], ["Ga", 0.8329, 0.1654, 0.0041], ["N", 0.1738, 0.6696, 0.0152], ["N", 0.3366, 0.004, 0.0154], ["N", 0.1712, 0.1661, 0.0133], ["N", 0.3319, 0.4981, 0.0143], ["N", 0.5097, 0.8386, 0.0152], ["N", 0.5042, 0.3309, 0.0127], ["N", 0.6692, 0.6605, 0.0134], ["N", 0.8362, 0.9986, 0.0152], ["N", 0.6682, 0.1715, 0.0149], ["N", 0.8467, 0.5017, 0.0128], ["N", 0.0011, 0.8355, 0.0147], ["N", 0.0024, 0.3343, 0.0141], ["Ga", 0.167, 0.6661, 0.0578], ["Ga", 0.334, 0.0015, 0.058], ["Ga", 0.1678, 0.1666, 0.057], ["Ga", 0.333, 0.4996, 0.0574], ["Ga", 0.5012, 0.8339, 0.058], ["Ga", 0.5005, 0.3324, 0.0566], ["Ga", 0.6669, 0.6653, 0.0572], ["Ga", 0.8336, 0.999, 0.0581], ["Ga", 0.6663, 0.1678, 0.0579], ["Ga", 0.8356, 0.4999, 0.0566], ["Ga", 0.9997, 0.8337, 0.0578], ["Ga", 0.0013, 0.335, 0.0575], ["N", 0.0, 0.5, 0.0717], ["N", 0.1667, 0.8333, 0.0717], ["N", 0.0, 0.0, 0.0717], ["N", 0.1667, 0.3333, 0.0717], ["N", 0.3333, 0.6667, 0.0717], ["N", 0.3333, 0.1667, 0.0717], ["N", 0.5, 0.5, 0.0717], ["N", 0.6667, 0.8333, 0.0717], ["N", 0.5, 0.0, 0.0717], ["N", 0.6667, 0.3333, 0.0717], ["N", 0.8333, 0.6667, 0.0717], ["N", 0.8333, 0.1667, 0.0717], ["Ga", 0.0, 0.5, 0.115], ["Ga", 0.1667, 0.8333, 0.115], ["Ga", 0.0, 0.0, 0.115], ["Ga", 0.1667, 0.3333, 0.115], ["Ga", 0.3333, 0.6667, 0.115], ["Ga", 0.3333, 0.1667, 0.115], ["Ga", 0.5, 0.5, 0.115], ["Ga", 0.6667, 0.8333, 0.115], ["Ga", 0.5, 0.0, 0.115], ["Ga", 0.6667, 0.3333, 0.115], ["Ga", 0.8333, 0.6667, 0.115], ["Ga", 0.8333, 0.1667, 0.115], ["N", 0.1667, 0.6667, 0.1292], ["N", 0.3333, 1.0, 0.1292], ["N", 0.1667, 0.1667, 0.1292], ["N", 0.3333, 0.5, 0.1292], ["N", 0.5, 0.8333, 0.1292], ["N", 0.5, 0.3333, 0.1292], ["N", 0.6667, 0.6667, 0.1292], ["N", 0.8333, 1.0, 0.1292], ["N", 0.6667, 0.1667, 0.1292], ["N", 0.8333, 0.5, 0.1292], ["N", 0.0, 0.8333, 0.1292], ["N", 1.0, 0.3333, 0.1292], ["Ga", 0.1667, 0.6667, 0.1725], ["Ga", 0.3333, 1.0, 0.1725], ["Ga", 0.1667, 0.1667, 0.1725], ["Ga", 0.3333, 0.5, 0.1725], ["Ga", 0.5, 0.8333, 0.1725], ["Ga", 0.5, 0.3333, 0.1725], ["Ga", 0.6667, 0.6667, 0.1725], ["Ga", 0.8333, 1.0, 0.1725], ["Ga", 0.6667, 0.1667, 0.1725], ["Ga", 0.8333, 0.5, 0.1725], ["Ga", 0.0, 0.8333, 0.1725], ["Ga", 1.0, 0.3333, 0.1725], ["N", 0.0, 0.5, 0.1867], ["N", 0.1667, 0.8333, 0.1867], ["N", 0.0, 0.0, 0.1867], ["N", 0.1667, 0.3333, 0.1867], ["N", 0.3333, 0.6667, 0.1867], ["N", 0.3333, 0.1667, 0.1867], ["N", 0.5, 0.5, 0.1867], ["N", 0.6667, 0.8333, 0.1867], ["N", 0.5, 0.0, 0.1867], ["N", 0.6667, 0.3333, 0.1867], ["N", 0.8333, 0.6667, 0.1867], ["N", 0.8333, 0.1667, 0.1867], ["Ga", 0.0, 0.5, 0.2301], ["Ga", 0.1667, 0.8333, 0.2301], ["Ga", 0.0, 0.0, 0.2301], ["Ga", 0.1667, 0.3333, 0.2301], ["Ga", 0.3333, 0.6667, 0.2301], ["Ga", 0.3333, 0.1667, 0.2301], ["Ga", 0.5, 0.5, 0.2301], ["Ga", 0.6667, 0.8333, 0.2301], ["Ga", 0.5, 0.0, 0.2301], ["Ga", 0.6667, 0.3333, 0.2301], ["Ga", 0.8333, 0.6667, 0.2301], ["Ga", 0.8333, 0.1667, 0.2301], ["N", 0.1667, 0.6667, 0.2442], ["N", 0.3333, 1.0, 0.2442], ["N", 0.1667, 0.1667, 0.2442], ["N", 0.3333, 0.5, 0.2442], ["N", 0.5, 0.8333, 0.2442], ["N", 0.5, 0.3333, 0.2442], ["N", 0.6667, 0.6667, 0.2442], ["N", 0.8333, 1.0, 0.2442], ["N", 0.6667, 0.1667, 0.2442], ["N", 0.8333, 0.5, 0.2442], ["N", 0.0, 0.8333, 0.2442], ["N", 1.0, 0.3333, 0.2442], ["H", 0.3333, 1.0, 0.2668], ["H", 0.1667, 0.1667, 0.2668], ["H", 0.3333, 0.5, 0.2668], ["H", 0.5, 0.8333, 0.2668], ["H", 0.6667, 0.6667, 0.2668], ["H", 0.6667, 0.1667, 0.2668], ["H", 0.8333, 0.5, 0.2668], ["H", 0.0, 0.8333, 0.2668], ["H", 1.0, 0.3333, 0.2668], ["O", 0.0899, 0.5179, 0.9581], ["O", 0.0576, 0.002, 0.8587], ["O", 0.322, 0.1575, 0.6645], ["Zr", 0.6934, 0.1249, 0.7947], ["Si", 0.5349, 0.0442, 0.8728], ["Zr", 0.2973, 0.9419, 0.823], ["O", 0.8393, 0.2359, 0.8261], ["O", 0.3576, 0.1621, 0.8314], ["Zr", 0.8229, 0.0204, 0.6902], ["N", 0.0086, 0.4185, 0.7286], ["N", 0.3841, 0.3345, 0.8868], ["O", 0.7341, 0.9252, 0.7283], ["Si", 0.8337, 0.2951, 0.7358], ["Si", 0.7807, 0.7116, 0.8606], ["N", 0.2284, 0.7357, 0.805], ["O", 0.0393, 0.3023, 0.8625], ["O", 0.8682, 0.6887, 0.6617], ["Zr", 0.0193, 0.6917, 0.8089], ["O", 0.1623, 0.1474, 0.762], ["N", 0.8959, 0.7538, 0.8901], ["O", 0.3947, 0.9192, 0.86], ["O", 0.9571, 0.5036, 0.9011], ["O", 0.417, 0.8561, 0.6976], ["N", 0.949, 0.4833, 0.7902], ["Zr", 0.0504, 0.3951, 0.8208], ["O", 0.8611, 0.7395, 0.8279], ["O", 0.553, 0.7499, 0.8929], ["Si", 0.2339, 0.6035, 0.9383], ["Si", 0.4787, 0.7647, 0.6822], ["Si", 0.9839, 0.8341, 0.6756], ["O", 0.5061, 0.6691, 0.7054], ["O", 0.4361, 0.2088, 0.768], ["N", 0.7768, 0.207, 0.7027], ["Zr", 0.7986, 0.5156, 0.9243], ["N", 0.3009, 0.5139, 0.9153], ["O", 0.676, 0.6127, 0.9225], ["Zr", 0.134, 0.6375, 0.8757], ["Zr", 0.082, 0.2644, 0.7474], ["Si", 0.5362, 0.279, 0.7392], ["N", 0.6792, 0.9422, 0.7896], ["O", 0.3257, 0.1577, 0.9545], ["O", 0.6815, 0.8022, 0.96], ["Zr", 0.4417, 0.7802, 0.7952], ["Zr", 0.3503, 0.9941, 0.6905], ["Si", 0.6415, 0.2074, 0.683], ["N", 0.353, 0.6694, 0.7581], ["O", 0.1681, 0.9505, 0.9047], ["O", 0.3328, 0.3833, 0.8351], ["O", 0.8089, 0.1417, 0.9633], ["O", 0.1159, 0.1862, 0.9066], ["N", 0.7095, 0.3284, 0.7544], ["O", 0.8334, 0.2206, 0.9092], ["O", 0.3642, 0.6636, 0.6589], ["Zr", 0.3559, 0.3337, 0.6866], ["Zr", 0.0145, 0.3481, 0.6833], ["O", 0.8833, 0.6763, 0.9586], ["O", 0.7986, 0.6041, 0.7791], ["Zr", 0.8442, 0.8098, 0.9349], ["O", 0.9533, 0.9588, 0.6621], ["O", 0.969, 0.85, 0.7108], ["O", 0.6079, 0.1896, 0.8539], ["O", 0.2388, 0.5632, 0.8524], ["Zr", 0.0795, 0.9115, 0.7492], ["Zr", 0.5071, 0.648, 0.9363], ["O", 0.8845, 0.1695, 0.657], ["Zr", 0.3134, 0.2493, 0.7947], ["Zr", 0.3021, 0.3235, 0.9296], ["Zr", 0.6271, 0.5839, 0.8045], ["Si", 0.7814, 0.4494, 0.7834], ["O", 0.2285, 0.7199, 0.9154], ["O", 0.9707, 0.5022, 0.846], ["O", 0.5396, 0.0689, 0.6611], ["O", 0.5047, 0.4011, 0.7256], ["O", 0.8558, 0.1981, 0.7616], ["O", 0.7624, 0.8527, 0.8561], ["Zr", 0.9589, 0.1523, 0.9341], ["Zr", 0.1726, 0.2238, 0.8624], ["O", 0.131, 0.2854, 0.9591], ["O", 0.4537, 0.4646, 0.9595], ["O", 0.6959, 0.3409, 0.6616], ["O", 0.0188, 0.4922, 0.66], ["O", 0.1441, 0.8664, 0.6647], ["Zr", 0.4458, 0.5614, 0.7418], ["O", 0.6622, 0.0105, 0.8715], ["N", 0.1181, 0.794, 0.8536], ["O", 0.2609, 0.393, 0.7238], ["O", 0.4791, 0.9943, 0.8005], ["O", 0.0939, 0.1791, 0.8171], ["O", 0.1853, 0.3381, 0.6639], ["O", 0.6957, 0.3852, 0.8884], ["O", 0.069, 0.7282, 0.7585], ["Zr", 0.8379, 0.3232, 0.8712], ["O", 0.2503, 0.986, 0.7264], ["O", 0.183, 0.8533, 0.9636], ["N", 0.1165, 0.9262, 0.7997], ["O", 0.4851, 0.4662, 0.6607], ["O", 0.0023, 0.1592, 0.7097], ["Si", 0.735, 0.8783, 0.7619], ["O", 0.6377, 0.8635, 0.6649], ["Zr", 0.9738, 0.9682, 0.8141], ["Zr", 0.5321, 0.3388, 0.8581], ["Si", 0.6949, 0.8938, 0.8832], ["O", 0.8956, 0.9165, 0.7706], ["O", 0.5086, 0.0774, 0.9066], ["Zr", 0.1372, 0.5871, 0.7595], ["O", 0.4959, 0.6709, 0.8236], ["O", 0.4969, 0.0253, 0.9615], ["O", 0.8096, 0.9587, 0.9099], ["O", 0.9691, 0.9936, 0.9584], ["O", 0.6616, 0.4017, 0.8112], ["O", 0.631, 0.7074, 0.7666], ["O", 0.1496, 0.4114, 0.782], ["Si", 0.0623, 0.8748, 0.8775], ["Zr", 0.6699, 0.1743, 0.9394], ["N", 0.3767, 0.6936, 0.9604], ["Zr", 0.4135, 0.5548, 0.8642], ["Zr", 0.3095, 0.9751, 0.9357], ["N", 0.6241, 0.5625, 0.8542], ["N", 0.5165, 0.1801, 0.7089], ["O", 0.4522, 0.4522, 0.7826], ["N", 0.7067, 0.3577, 0.9554]]}, "structure_after_r2scan": {"lattice_angstrom": [[9.567, 5.524, 0.0], [-9.567, 5.524, 0.0], [0.0, 0.0, 45.158]], "sites_fractional": [["Ga", 0.999, 0.5026, 0.6207], ["Ga", 0.161, 0.836, 0.6221], ["Ga", 0.9927, 0.9994, 0.6208], ["Ga", 0.1684, 0.3366, 0.6221], ["Ga", 0.3321, 0.6677, 0.6198], ["Ga", 0.3306, 0.1668, 0.6231], ["Ga", 0.4965, 0.498, 0.6214], ["Ga", 0.659, 0.835, 0.6226], ["Ga", 0.5071, 0.0111, 0.621], ["Ga", 0.6688, 0.3368, 0.6219], ["Ga", 0.8326, 0.6674, 0.6218], ["Ga", 0.8378, 0.1703, 0.6179], ["N", 0.166, 0.6725, 0.6077], ["N", 0.3326, 0.0008, 0.6088], ["N", 0.1633, 0.1658, 0.6082], ["N", 0.3326, 0.5004, 0.6063], ["N", 0.4988, 0.8399, 0.607], ["N", 0.4985, 0.3308, 0.6075], ["N", 0.6638, 0.6691, 0.6091], ["N", 0.8265, 0.9958, 0.6065], ["N", 0.6716, 0.1726, 0.6061], ["N", 0.8325, 0.5028, 0.6069], ["N", 0.9984, 0.8359, 0.6065], ["N", 0.0049, 0.3383, 0.6059], ["Ga", 0.1665, 0.6678, 0.5642], ["Ga", 0.333, 0.0001, 0.5646], ["Ga", 0.1664, 0.1668, 0.5645], ["Ga", 0.333, 0.4993, 0.5637], ["Ga", 0.5004, 0.8347, 0.5639], ["Ga", 0.4998, 0.3326, 0.5644], ["Ga", 0.6664, 0.6672, 0.5647], ["Ga", 0.8321, 0.9986, 0.5635], ["Ga", 0.6672, 0.1678, 0.5634], ["Ga", 0.833, 0.5002, 0.564], ["Ga", 0.9999, 0.8335, 0.5638], ["Ga", 0.0017, 0.3346, 0.5634], ["N", 0.0, 0.5, 0.5496], ["N", 0.1667, 0.8333, 0.5496], ["N", 0.0, 0.0, 0.5496], ["N", 0.1667, 0.3333, 0.5496], ["N", 0.3333, 0.6667, 0.5496], ["N", 0.3333, 0.1667, 0.5496], ["N", 0.5, 0.5, 0.5496], ["N", 0.6667, 0.8333, 0.5496], ["N", 0.5, 0.0, 0.5496], ["N", 0.6667, 0.3333, 0.5496], ["N", 0.8333, 0.6667, 0.5496], ["N", 0.8333, 0.1667, 0.5496], ["Ga", 0.0, 0.5, 0.5063], ["Ga", 0.1667, 0.8333, 0.5063], ["Ga", 0.0, 0.0, 0.5063], ["Ga", 0.1667, 0.3333, 0.5063], ["Ga", 0.3333, 0.6667, 0.5063], ["Ga", 0.3333, 0.1667, 0.5063], ["Ga", 0.5, 0.5, 0.5063], ["Ga", 0.6667, 0.8333, 0.5063], ["Ga", 0.5, 0.0, 0.5063], ["Ga", 0.6667, 0.3333, 0.5063], ["Ga", 0.8333, 0.6667, 0.5063], ["Ga", 0.8333, 0.1667, 0.5063], ["N", 0.1667, 0.6667, 0.4921], ["N", 0.3333, 1.0, 0.4921], ["N", 0.1667, 0.1667, 0.4921], ["N", 0.3333, 0.5, 0.4921], ["N", 0.5, 0.8333, 0.4921], ["N", 0.5, 0.3333, 0.4921], ["N", 0.6667, 0.6667, 0.4921], ["N", 0.8333, 1.0, 0.4921], ["N", 0.6667, 0.1667, 0.4921], ["N", 0.8333, 0.5, 0.4921], ["N", 0.0, 0.8333, 0.4921], ["N", 1.0, 0.3333, 0.4921], ["Ga", 0.1667, 0.6667, 0.4488], ["Ga", 0.3333, 1.0, 0.4488], ["Ga", 0.1667, 0.1667, 0.4488], ["Ga", 0.3333, 0.5, 0.4488], ["Ga", 0.5, 0.8333, 0.4488], ["Ga", 0.5, 0.3333, 0.4488], ["Ga", 0.6667, 0.6667, 0.4488], ["Ga", 0.8333, 1.0, 0.4488], ["Ga", 0.6667, 0.1667, 0.4488], ["Ga", 0.8333, 0.5, 0.4488], ["Ga", 0.0, 0.8333, 0.4488], ["Ga", 1.0, 0.3333, 0.4488], ["N", 0.0, 0.5, 0.4346], ["N", 0.1667, 0.8333, 0.4346], ["N", 0.0, 0.0, 0.4346], ["N", 0.1667, 0.3333, 0.4346], ["N", 0.3333, 0.6667, 0.4346], ["N", 0.3333, 0.1667, 0.4346], ["N", 0.5, 0.5, 0.4346], ["N", 0.6667, 0.8333, 0.4346], ["N", 0.5, 0.0, 0.4346], ["N", 0.6667, 0.3333, 0.4346], ["N", 0.8333, 0.6667, 0.4346], ["N", 0.8333, 0.1667, 0.4346], ["Ga", 0.0, 0.5, 0.3913], ["Ga", 0.1667, 0.8333, 0.3913], ["Ga", 0.0, 0.0, 0.3913], ["Ga", 0.1667, 0.3333, 0.3913], ["Ga", 0.3333, 0.6667, 0.3913], ["Ga", 0.3333, 0.1667, 0.3913], ["Ga", 0.5, 0.5, 0.3913], ["Ga", 0.6667, 0.8333, 0.3913], ["Ga", 0.5, 0.0, 0.3913], ["Ga", 0.6667, 0.3333, 0.3913], ["Ga", 0.8333, 0.6667, 0.3913], ["Ga", 0.8333, 0.1667, 0.3913], ["N", 0.1667, 0.6667, 0.3771], ["N", 0.3333, 1.0, 0.3771], ["N", 0.1667, 0.1667, 0.3771], ["N", 0.3333, 0.5, 0.3771], ["N", 0.5, 0.8333, 0.3771], ["N", 0.5, 0.3333, 0.3771], ["N", 0.6667, 0.6667, 0.3771], ["N", 0.8333, 1.0, 0.3771], ["N", 0.6667, 0.1667, 0.3771], ["N", 0.8333, 0.5, 0.3771], ["N", 0.0, 0.8333, 0.3771], ["N", 1.0, 0.3333, 0.3771], ["H", 0.3333, 1.0, 0.3545], ["H", 0.1667, 0.1667, 0.3545], ["H", 0.3333, 0.5, 0.3545], ["H", 0.5, 0.8333, 0.3545], ["H", 0.6667, 0.6667, 0.3545], ["H", 0.6667, 0.1667, 0.3545], ["H", 0.8333, 0.5, 0.3545], ["H", 0.0, 0.8333, 0.3545], ["H", 1.0, 0.3333, 0.3545], ["Ga", 0.016, 0.5038, 0.997], ["Ga", 0.1666, 0.8321, 0.0033], ["Ga", 0.9988, 0.9987, 0.9995], ["Ga", 0.1623, 0.3284, 0.9991], ["Ga", 0.3391, 0.6711, 0.0006], ["Ga", 0.3332, 0.1626, 0.9966], ["Ga", 0.4923, 0.4907, 0.9999], ["Ga", 0.6681, 0.8296, 0.0005], ["Ga", 0.4982, 0.9986, 0.0018], ["Ga", 0.6736, 0.338, 0.9979], ["Ga", 0.8389, 0.6633, 0.0001], ["Ga", 0.8294, 0.1626, 0.0036], ["N", 0.1711, 0.6675, 0.0153], ["N", 0.3338, 0.0022, 0.0151], ["N", 0.1681, 0.1637, 0.0128], ["N", 0.3287, 0.4953, 0.0142], ["N", 0.5071, 0.8368, 0.0151], ["N", 0.5008, 0.3284, 0.0125], ["N", 0.6656, 0.6578, 0.0132], ["N", 0.8333, 0.9962, 0.015], ["N", 0.6651, 0.1688, 0.0148], ["N", 0.844, 0.5, 0.0129], ["N", 0.998, 0.8336, 0.0146], ["N", 0.9993, 0.3317, 0.0138], ["Ga", 0.1668, 0.6659, 0.0578], ["Ga", 0.3337, 0.0015, 0.0578], ["Ga", 0.1674, 0.1663, 0.0566], ["Ga", 0.3324, 0.4991, 0.0572], ["Ga", 0.501, 0.8339, 0.0579], ["Ga", 0.4999, 0.3319, 0.0564], ["Ga", 0.6664, 0.6649, 0.057], ["Ga", 0.8333, 0.9989, 0.0579], ["Ga", 0.6659, 0.1675, 0.0577], ["Ga", 0.8353, 0.4997, 0.0566], ["Ga", 0.9992, 0.8336, 0.0577], ["Ga", 0.0009, 0.3345, 0.0572], ["N", 0.0, 0.5, 0.0717], ["N", 0.1667, 0.8333, 0.0717], ["N", 0.0, 0.0, 0.0717], ["N", 0.1667, 0.3333, 0.0717], ["N", 0.3333, 0.6667, 0.0717], ["N", 0.3333, 0.1667, 0.0717], ["N", 0.5, 0.5, 0.0717], ["N", 0.6667, 0.8333, 0.0717], ["N", 0.5, 0.0, 0.0717], ["N", 0.6667, 0.3333, 0.0717], ["N", 0.8333, 0.6667, 0.0717], ["N", 0.8333, 0.1667, 0.0717], ["Ga", 0.0, 0.5, 0.115], ["Ga", 0.1667, 0.8333, 0.115], ["Ga", 0.0, 0.0, 0.115], ["Ga", 0.1667, 0.3333, 0.115], ["Ga", 0.3333, 0.6667, 0.115], ["Ga", 0.3333, 0.1667, 0.115], ["Ga", 0.5, 0.5, 0.115], ["Ga", 0.6667, 0.8333, 0.115], ["Ga", 0.5, 0.0, 0.115], ["Ga", 0.6667, 0.3333, 0.115], ["Ga", 0.8333, 0.6667, 0.115], ["Ga", 0.8333, 0.1667, 0.115], ["N", 0.1667, 0.6667, 0.1292], ["N", 0.3333, 1.0, 0.1292], ["N", 0.1667, 0.1667, 0.1292], ["N", 0.3333, 0.5, 0.1292], ["N", 0.5, 0.8333, 0.1292], ["N", 0.5, 0.3333, 0.1292], ["N", 0.6667, 0.6667, 0.1292], ["N", 0.8333, 1.0, 0.1292], ["N", 0.6667, 0.1667, 0.1292], ["N", 0.8333, 0.5, 0.1292], ["N", 0.0, 0.8333, 0.1292], ["N", 1.0, 0.3333, 0.1292], ["Ga", 0.1667, 0.6667, 0.1725], ["Ga", 0.3333, 1.0, 0.1725], ["Ga", 0.1667, 0.1667, 0.1725], ["Ga", 0.3333, 0.5, 0.1725], ["Ga", 0.5, 0.8333, 0.1725], ["Ga", 0.5, 0.3333, 0.1725], ["Ga", 0.6667, 0.6667, 0.1725], ["Ga", 0.8333, 1.0, 0.1725], ["Ga", 0.6667, 0.1667, 0.1725], ["Ga", 0.8333, 0.5, 0.1725], ["Ga", 0.0, 0.8333, 0.1725], ["Ga", 1.0, 0.3333, 0.1725], ["N", 0.0, 0.5, 0.1867], ["N", 0.1667, 0.8333, 0.1867], ["N", 0.0, 0.0, 0.1867], ["N", 0.1667, 0.3333, 0.1867], ["N", 0.3333, 0.6667, 0.1867], ["N", 0.3333, 0.1667, 0.1867], ["N", 0.5, 0.5, 0.1867], ["N", 0.6667, 0.8333, 0.1867], ["N", 0.5, 0.0, 0.1867], ["N", 0.6667, 0.3333, 0.1867], ["N", 0.8333, 0.6667, 0.1867], ["N", 0.8333, 0.1667, 0.1867], ["Ga", 0.0, 0.5, 0.2301], ["Ga", 0.1667, 0.8333, 0.2301], ["Ga", 0.0, 0.0, 0.2301], ["Ga", 0.1667, 0.3333, 0.2301], ["Ga", 0.3333, 0.6667, 0.2301], ["Ga", 0.3333, 0.1667, 0.2301], ["Ga", 0.5, 0.5, 0.2301], ["Ga", 0.6667, 0.8333, 0.2301], ["Ga", 0.5, 0.0, 0.2301], ["Ga", 0.6667, 0.3333, 0.2301], ["Ga", 0.8333, 0.6667, 0.2301], ["Ga", 0.8333, 0.1667, 0.2301], ["N", 0.1667, 0.6667, 0.2442], ["N", 0.3333, 1.0, 0.2442], ["N", 0.1667, 0.1667, 0.2442], ["N", 0.3333, 0.5, 0.2442], ["N", 0.5, 0.8333, 0.2442], ["N", 0.5, 0.3333, 0.2442], ["N", 0.6667, 0.6667, 0.2442], ["N", 0.8333, 1.0, 0.2442], ["N", 0.6667, 0.1667, 0.2442], ["N", 0.8333, 0.5, 0.2442], ["N", 0.0, 0.8333, 0.2442], ["N", 1.0, 0.3333, 0.2442], ["H", 0.3333, 1.0, 0.2668], ["H", 0.1667, 0.1667, 0.2668], ["H", 0.3333, 0.5, 0.2668], ["H", 0.5, 0.8333, 0.2668], ["H", 0.6667, 0.6667, 0.2668], ["H", 0.6667, 0.1667, 0.2668], ["H", 0.8333, 0.5, 0.2668], ["H", 0.0, 0.8333, 0.2668], ["H", 1.0, 0.3333, 0.2668], ["O", 0.084, 0.5165, 0.9581], ["O", 0.0415, 0.9923, 0.8584], ["O", 0.3153, 0.1561, 0.6647], ["Zr", 0.6875, 0.1206, 0.7958], ["Si", 0.5235, 0.0397, 0.8723], ["Zr", 0.2851, 0.9372, 0.822], ["O", 0.8362, 0.2328, 0.8263], ["O", 0.34, 0.1717, 0.8324], ["Zr", 0.815, 0.0152, 0.6904], ["N", 0.9947, 0.4099, 0.7289], ["N", 0.372, 0.3386, 0.884], ["O", 0.7213, 0.9185, 0.728], ["Si", 0.8201, 0.2871, 0.7362], ["Si", 0.766, 0.7031, 0.8605], ["N", 0.2205, 0.7364, 0.8046], ["O", 0.0261, 0.2951, 0.8644], ["O", 0.8644, 0.686, 0.6615], ["Zr", 0.0093, 0.683, 0.8094], ["O", 0.1482, 0.1391, 0.7614], ["N", 0.8816, 0.7453, 0.8898], ["O", 0.3797, 0.9198, 0.8599], ["O", 0.9471, 0.5003, 0.9019], ["O", 0.4125, 0.8539, 0.6982], ["N", 0.9421, 0.4786, 0.7905], ["Zr", 0.0633, 0.3949, 0.8232], ["O", 0.8451, 0.728, 0.8277], ["O", 0.5414, 0.742, 0.8929], ["Si", 0.2284, 0.6012, 0.9385], ["Si", 0.4711, 0.7604, 0.6826], ["Si", 0.9784, 0.8322, 0.6755], ["O", 0.4928, 0.6609, 0.7058], ["O", 0.4202, 0.2025, 0.7687], ["N", 0.7672, 0.2015, 0.7028], ["Zr", 0.7899, 0.5103, 0.9247], ["N", 0.2921, 0.5105, 0.9151], ["O", 0.6662, 0.6067, 0.923], ["Zr", 0.1213, 0.6371, 0.8771], ["Zr", 0.0659, 0.2552, 0.7479], ["Si", 0.5228, 0.2711, 0.7401], ["N", 0.6705, 0.9352, 0.7897], ["O", 0.3183, 0.1521, 0.9538], ["O", 0.6728, 0.7961, 0.96], ["Zr", 0.4323, 0.7759, 0.7957], ["Zr", 0.3424, 0.9891, 0.6912], ["Si", 0.6324, 0.2032, 0.6835], ["N", 0.3399, 0.6594, 0.7594], ["O", 0.1532, 0.9401, 0.9046], ["O", 0.2727, 0.3834, 0.8338], ["O", 0.8007, 0.1358, 0.963], ["O", 0.1084, 0.1779, 0.9064], ["N", 0.6964, 0.319, 0.7554], ["O", 0.8238, 0.2123, 0.9089], ["O", 0.3554, 0.6636, 0.659], ["Zr", 0.3457, 0.3303, 0.6869], ["Zr", 0.0056, 0.3436, 0.6837], ["O", 0.8748, 0.6715, 0.9586], ["O", 0.7885, 0.596, 0.7786], ["Zr", 0.8355, 0.8047, 0.9348], ["O", 0.9476, 0.9557, 0.6615], ["O", 0.9611, 0.8487, 0.7104], ["O", 0.6007, 0.1837, 0.853], ["O", 0.2293, 0.5717, 0.8535], ["Zr", 0.0698, 0.9046, 0.7494], ["Zr", 0.498, 0.641, 0.9361], ["O", 0.8755, 0.1661, 0.6572], ["Zr", 0.294, 0.2445, 0.7944], ["Zr", 0.2916, 0.3166, 0.9288], ["Zr", 0.6205, 0.5803, 0.8041], ["Si", 0.7735, 0.4428, 0.784], ["O", 0.2248, 0.7206, 0.9161], ["O", 0.9658, 0.4962, 0.8463], ["O", 0.5302, 0.0651, 0.6614], ["O", 0.4903, 0.3926, 0.7265], ["O", 0.843, 0.189, 0.7613], ["O", 0.7496, 0.8452, 0.8557], ["Zr", 0.9494, 0.1472, 0.9334], ["Zr", 0.1604, 0.2125, 0.8619], ["O", 0.1235, 0.2808, 0.9586], ["O", 0.4431, 0.4568, 0.9593], ["O", 0.6873, 0.3362, 0.6619], ["O", 0.0124, 0.4885, 0.6602], ["O", 0.1391, 0.8649, 0.6645], ["Zr", 0.4324, 0.5537, 0.7424], ["O", 0.6464, 0.0, 0.8713], ["N", 0.1041, 0.7875, 0.8532], ["O", 0.2466, 0.3869, 0.7238], ["O", 0.4724, 0.9932, 0.8013], ["O", 0.0685, 0.1647, 0.8168], ["O", 0.1773, 0.3347, 0.6637], ["O", 0.6849, 0.3748, 0.8895], ["O", 0.0601, 0.7218, 0.7574], ["Zr", 0.8352, 0.3157, 0.8701], ["O", 0.2417, 0.9797, 0.7267], ["O", 0.1749, 0.8481, 0.9636], ["N", 0.1023, 0.9193, 0.7996], ["O", 0.4757, 0.4631, 0.661], ["O", 0.9934, 0.1542, 0.7091], ["Si", 0.724, 0.8713, 0.7615], ["O", 0.6299, 0.8569, 0.665], ["Zr", 0.9532, 0.9565, 0.814], ["Zr", 0.5327, 0.3369, 0.8586], ["Si", 0.682, 0.8855, 0.8832], ["O", 0.8839, 0.9075, 0.7697], ["O", 0.4984, 0.0752, 0.906], ["Zr", 0.1225, 0.5782, 0.7593], ["O", 0.4836, 0.6636, 0.8236], ["O", 0.4896, 0.0195, 0.9611], ["O", 0.7979, 0.951, 0.9096], ["O", 0.961, 0.9881, 0.958], ["O", 0.6553, 0.3984, 0.8122], ["O", 0.6202, 0.7003, 0.7661], ["O", 0.139, 0.4001, 0.7816], ["Si", 0.0479, 0.8671, 0.8771], ["Zr", 0.6609, 0.1686, 0.9388], ["N", 0.3715, 0.6897, 0.9605], ["Zr", 0.3941, 0.5439, 0.8645], ["Zr", 0.2986, 0.9648, 0.9349], ["N", 0.6092, 0.554, 0.854], ["N", 0.5076, 0.1753, 0.7095], ["O", 0.441, 0.4458, 0.7845], ["N", 0.7005, 0.3517, 0.9555]]}, "definitions": "The barrier for holes is the channel's valence edge less the insulator's, and that for electrons is the insulator's conduction edge less the channel's. By our own rule, the glass's valence edge passes over one filled level for every 20 anions, which in oxides usually puts it 0.2 to 0.7 eV under the highest, and with nitrogen can put it further. Its conduction edge passes over up to as many empty levels that are spread over fewer than ten atoms.", "run_times": ["r²SCAN and HSE06 on the channel's crystal (4 atoms): 11 s on 16 vCPUs (Intel Xeon).", "melt, quench and vibrations of the glass with PET-MAD, 6 runs (104 atoms): 2,156 to 2,627 s each on 4 vCPUs (AMD EPYC).", "r²SCAN relaxation of the glass in the DFT code, 6 runs (104 atoms): 199 to 451 s each on 16 vCPUs (AMD EPYC, Intel Xeon).", "levels of the glass in the DFT code, once with HSE06 and twice with dielectric-dependent PBE0, 6 runs (104 atoms): 193 to 361 s each on 16 vCPUs (AMD EPYC, Intel Xeon).", "melt and quench of the insulator on the channel with PET-MAD, 10 runs (289 atoms): 654 to 1,839 s each on 16 vCPUs (AMD EPYC, Intel Xeon).", "r²SCAN relaxation of the stack in the DFT code, 10 runs (379 atoms): 376 to 595 s each on 16 vCPUs (AMD EPYC, Intel Xeon)."]}